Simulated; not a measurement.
{"formula": "SrCa3Hf4O12", "space_group": "Pm", "property": "point defect", "of": {"defect": "La on Ca's site", "site": ["Ca", "1a", 0.4754, 0, 0.5063]}, "method": {"name": "r²SCAN supercell at one k-point, searched from several starting structures in PBEsol, corrected for its size, and set against HSE06's band edges", "program": "VASP 6.6.1, with our DFT code for the band edges and the permittivity, and pydefect 0.10.1 for the correction"}, "notes": ["Where La has a partly filled d or f shell, its levels are less sure, since r²SCAN misplaces such a shell.", "The remaining notes are on the crystal's structure and ground state.", "The gap in r²SCAN is typically 20 to 30% too narrow, by our tests."], "caution": "Some of these results are doubtful; see the notes after them.", "structure": {"cell": {"a": 5.61, "b": 8.022, "c": 5.752, "beta": 89.91}, "sites": [["Sr", "1a", -0.0015, 0, -0.0039], ["Ca", "1a", 0.4754, 0, 0.5063], ["Ca", "1b", 0.4986, 0.5, 0.415], ["Ca", "1b", 0.9782, 0.5, 0.9064], ["Hf", "2c", 0.4884, 0.2531, 0.9591], ["Hf", "2c", 0.9896, 0.2522, 0.4565], ["O", "1a", 0.5664, 0, 0.9201], ["O", "1a", 0.8894, 0, 0.4405], ["O", "1b", 0.0891, 0.5, 0.4894], ["O", "1b", 0.3858, 0.5, 1.0015], ["O", "2c", 0.1965, 0.2093, 0.7491], ["O", "2c", 0.2914, 0.1982, 0.2582], ["O", "2c", 0.6947, 0.3063, 0.6648], ["O", "2c", 0.7904, 0.3024, 0.1591]], "relaxed_in": "r²SCAN", "starting_structure": "a calculated one from the Materials Project"}, "values": {"host_band_gap_eV": 6.07, "stable_charges": [1, 0], "further_charges_may_be_stable": true, "transition_levels": [{"charges": "+1/0", "above_valence_band_eV": null, "below_conduction_band_eV": null}], "formation_energy_with_fermi_level_at_valence_band_top_eV": {"+1": -4.81, "0": null, "-1": 7.2}, "formation_energy_with_fermi_level_in_mid_gap_eV": -1.78, "growth_for_these_energies": {"favours_the_defect": "most", "chemical_potentials_from_elements_at_0_K_eV": {"La": -0.48, "Ca": -0.53}, "in_equilibrium_with": ["the phases into which the crystal would decompose, in its place", "solid CaHfO₃ from the Materials Project", "solid CaO from the Materials Project", "solid Hf₆O (structure by analogy)", "solid La₂Hf₂O₇ from the Materials Project"]}, "unpaired_electrons": {"+1": 0, "0": 1}}, "ground_state": {"method": "r²SCAN", "program": "our DFT code", "energy_above_hull_meV_per_atom": 8, "magnetic_order": "none"}, "notes_on_the_results": {"notes": ["Charges from +1 to −1 were calculated, in a supercell of 80 atoms whose images lie 11.2 Å apart. There, at one mean-value k-point, away from Γ, VASP relaxed 13 defect structures with PBEsol, and then, with r²SCAN, the best at each charge that the defect held. A relaxation stops, often at its first step in the second functional, once it is predicted to gain under 4 meV more in the first or 8 meV in the second, and that gain is counted. One that runs out of steps may have up to 50 meV left. The size correction (after Kumagai and Oba) uses a static permittivity of 24 to 37 by axis. Of three sites it is on the one that is lowest at a charge of +1, by 0.01 and 0.02 eV in PBEsol. Its other charges were started only there, and on another site its levels may differ.", "Aligned by the mean electrostatic potential, HSE06's valence-band top lies 0.73 eV below r²SCAN's, and its conduction-band bottom 0.32 eV above r²SCAN's, whose gap is 5.02 eV with the supercell's settings. These values leave out spin–orbit coupling, which narrows the ground state's gap by 0.08 eV. Unless it is said below, a deep level stays put while those edges move, so its depth changes by that edge's shift.", "It isn't known whether the defect can turn negative.", "At a charge of +1, it has 8 O at 2.40 to 2.83 Å, where Ca had 8 O at 2.35 to 2.90 Å. At a charge of 0 the defect has the localised electron. 69% of its orbital is on one La, with 16% in all on two Hf nearby. The La's 10 bonds to O, of 2.40 to 3.30 Å, lengthen by between 0.02 and 0.10 Å.", "These energies put the crystal 8 meV per atom above its competing phases of other formulas, which is within the functional's error, so it is taken as level with them, which narrows the chemical potentials' range or fixes them.", "The following capture's numbers are only for information, and aren't settled, since the energy of one of its two charges isn't. At a charge of 0 the defect can capture a hole from the valence-band top, which frees 5.53 eV. The atoms then move, by 1.5 amu^½ Å in mass-weighted distance, and give 0.83 eV to phonons, so the emission peaks at 4.69 eV. Of that relaxation, 0.40 eV is the correction for the cell's size, mostly for the ions' polarisation beyond it. The motion and its forces are only those within the cell. By the forces that set off that motion, the phonons' mean energy is 59 meV, and so the Huang–Rhys factor is 14. That makes the band 0.52 eV wide at half its height in the cold, and 0.58 eV at 300 K. The two states' parabolas cross 6.6 eV up, which is the classical barrier to capture without light. Any error in HSE06's gap passes into these energies.", "At a charge of 0 the electron settles on La, whose empty 4f levels r²SCAN puts too low, so that charge's energy and levels aren't settled.", "These numbers aren't settled, and are only for information. With the Fermi level at the valence-band top, the formation energy came out at 0.72 eV at a charge of 0. A localised carrier's energy is from an orbital of the distorted cell without it, and moves with its band edge from r²SCAN to HSE06. Counted from the valence-band top, the runs put the level (+1/0) at 5.53 eV.", "O₂ is taken as no richer than at 1000 K and 1 bar, and all else is at 0 K. With the Fermi level less than 4.81 eV above the valence-band top its energy is below zero, so it would form until it had pushed the Fermi level back.", "Only the nearest neighbours are listed, so longer bonds may be left out. HSE06 often makes so wide a gap too narrow, by a few tenths of an eV or, in the widest, by over 2 eV, so levels may lie further from one edge or both than is given, and one just inside the true gap may be missed. The edges' error also passes into the formation energies of charged states, and of those with a shallow or localised carrier."], "on_the_method": {"known_error": "Twenty donors' levels were 0.15 eV from measured ones on average, but the seven deeper than 0.1 eV were 0.4 off and the worst 1.4; formation energies were 0.5 eV off for Schottky and Frenkel pairs, nearly all in halides, and a like calculation of neutral oxygen vacancies was 0.8 eV off."}}, "run_times": {"this_property": ["Our DFT code, r²SCAN single point (20 atoms, 36 k-points): 23 s on 4 vCPUs (Intel Xeon).", "Our DFT code, HSE06 single point with band energies (20 atoms, 24 k-points, bands at 1 k-point): 90 s on 16 vCPUs (Intel Xeon).", "Our DFT code, r²SCAN single point with band energies (20 atoms, 84 k-points, bands at 4 k-points): 39 s on 4 vCPUs (Intel Xeon).", "Our DFT code, r²SCAN DFPT Γ-point phonons, permittivity and Born charges with their ground state (20 atoms, 36 k-points, further k-points of its own for the field's response): 93 s on 16 vCPUs (AMD EPYC).", "pydefect, finite-size charge corrections, 18 runs: 1 to 3 s each on 4 vCPUs (AMD EPYC), summing to 36 s.", "Its runs, timed or not, include those on the perfect crystal, and any on an element, but not those behind its hull of competing phases."]}}